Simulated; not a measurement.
{"formula": "La4AlSbN", "space_group": "Cmcm", "property": "Bader charges", "method": {"name": "r²SCAN+rVV10, with Bader's analysis of the density", "program": "our DFT code", "known_error": "In our tests on over 100 crystals, our DFT code's and VASP's mean charges of an element differed by 0.01 e in the median, and by about 0.3 e at most, in perchlorates, where our DFT code's match a calculation with all the electrons."}, "notes": ["Sites are numbered by element in the order of the structure's list, and are given only where an element's atoms differ by 0.05 e or more.", "A Bader charge is not an oxidation state: in a salt it's usually smaller, and in an alloy it also counts how the atoms share the space.", "Our own script averages the atoms' charges, and gives any maximum of the density on a bond between two like atoms of a non-metal or metalloid to those atoms.", "Electrons between the atoms, as in an electride, count as an atom's unless the density has a maximum there.", "The values leave out spin–orbit coupling."], "caution": "The crystal's structure or ground state is in some doubt; see the notes after the results.", "values": {"mean_charges_e": {"La": 1.34, "Al": -1.72, "Sb": -1.82, "N": -1.8}, "charges_of_unlike_sites_e": {"La1": 1.42, "La2": 1.32, "La3": 1.3}, "mean_basin_volumes_Å3": {"La": 25.5, "Al": 42.2, "Sb": 45.1, "N": 14.9}}, "structure": {"cell": {"a": 6.984, "b": 16.699, "c": 7.002}, "sites": [["La", "4c", 0, 0.0815, 0.25], ["La", "4c", 0, 0.4148, 0.25], ["La", "8d", 0.25, 0.25, 0], ["Al", "4c", 0, 0.8859, 0.25], ["Sb", "4c", 0, 0.6091, 0.25], ["N", "4c", 0, 0.2366, 0.25]], "relaxed_in": "r²SCAN+rVV10", "starting_structure": "a calculated one from the Alexandria database"}, "ground_state": {"method": "r²SCAN+rVV10", "program": "our DFT code", "energy_above_hull_meV_per_atom": 100, "magnetic_order": "ferromagnetic", "kind_of_order_is_decided_in_this_method": false}, "notes_on_the_results": {"notes": ["The remaining notes are on the crystal's structure and ground state.", "Started from a learned potential's guess instead, DFT relaxes the crystal into another form, with space group Cmcm and 29.37 Å³ per atom, which is 8 meV per atom lower, and which the energy above the hull doesn't count.", "The magnetic order is undecided, since a rougher run with opposed spins, which are slight within the atomic spheres, ended near or below parallel spins and wasn't followed up. DFT often gives a metal weak moments that the real one lacks, so this one's may not be real."]}, "run_times": {"this_property": ["Our DFT code, r²SCAN+rVV10 single point with Bader charges (14 atoms, 200 k-points, spin-polarised): 1.7 min on 16 vCPUs (Intel Xeon)."]}}